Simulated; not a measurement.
{"formula": "Fe2Sb3Te", "space_group": "Pm", "property": "orbital make-up of the electronic states", "method": {"name": "r²SCAN, with Löwdin's projections of the states", "program": "our DFT code", "known_error": "In our tests on 61 crystals, our DFT code and VASP agreed within 0.05 eV on a centre and 1 point on a share nine times in ten, but another choice of orbitals often changes a share by 10 to 60% of itself, and typically moves a centre by 0.1 eV, or by 0.3 for an early metal's d and 0.7 for a metal's p."}, "notes": ["Our DFT code projects the states on free atoms' orbitals, made orthogonal by Löwdin's method, and our own script averages over energy, so counts and shares are approximate.", "A shell's centre is the mean energy of the middle 80% of its filled states, over all its element's atoms, and its marks are the means around their 10% and 90% points. Its count includes its share of the bonds, so a formally empty shell has one too.", "Energies are from the Fermi level, and states are counted down to −12 eV, or −17 for Sb 5s, Sb 5p, Te 5s and Te 5p. A shell may have gaps between its marks, so its centre is a mean and needn't be a level. Weight in a distant band can pull a mark far out, and the centre too.", "Densities of states are of both spins, and are converged to about 5%, except beside narrow peaks and in dips. Those at the Fermi level are averaged over about 0.1 eV, so beside a steep edge they take in its tail.", "The rest of the states lies in shells that aren't named, such as most elements' outer s, or in no orbital, as between the atoms. Most metals' empty p shells aren't projected on, so their neighbours' counts and shares take in part of that weight.", "These states are calculated without spin–orbit coupling, which would split Sb 5p and Te 5p.", "The remaining notes are on the crystal's structure and ground state.", "r²SCAN can give a metal moments that are too large, or that the real one lacks, and can choose the wrong order.", "r²SCAN puts the magnetic metals Cr, Fe and Co too low in energy beside many of their compounds, so this crystal's energy above the hull may be too high."], "values": {"filled_shells": {"Fe 3d": {"electrons_per_atom": 7.0, "centre_eV": -1.94, "lower_mark_eV": -3.8, "upper_mark_eV": -0.4}, "Sb 5s": {"electrons_per_atom": 1.7, "centre_eV": -9.31, "lower_mark_eV": -11.4, "upper_mark_eV": -5.1}, "Sb 5p": {"electrons_per_atom": 3.4, "centre_eV": -3.1, "lower_mark_eV": -6.9, "upper_mark_eV": -0.9}, "Te 5s": {"electrons_per_atom": 1.8, "centre_eV": -11.98, "lower_mark_eV": -13.2, "upper_mark_eV": -7.4}, "Te 5p": {"electrons_per_atom": 4.2, "centre_eV": -3.8, "lower_mark_eV": -6.5, "upper_mark_eV": -1.3}}, "states_at_the_fermi_level_per_eV_per_atom": 0.29, "mean_states_per_eV_per_atom_in_ranges_from_the_fermi_level": {"−1.5 to 0 eV": 0.86, "−0.3 to 0 eV": 0.67, "0 to 0.3 eV": 0.21, "0 to 1.5 eV": 0.51}, "shares_at_the_fermi_level_percent": {"Fe 3d": 64, "Sb 5p": 23, "Te 5p": 7, "Sb 5s": 2, "the rest": 5}, "states_at_the_fermi_level_per_eV_per_atom_of_its_element": {"Fe 3d": 0.55, "Sb 5s": 0.009, "Sb 5p": 0.13, "Te 5s": 0.008, "Te 5p": 0.12}}, "structure": {"cell": {"a": 5.578, "b": 3.491, "c": 6.497, "beta": 90.58}, "sites": [["Fe", "1a", 0, 0, 0], ["Fe", "1b", 0.4942, 0.5, 0.496], ["Sb", "1a", 0.1937, 0, 0.6414], ["Sb", "1a", 0.7994, 0, 0.3553], ["Sb", "1b", 0.704, 0.5, 0.8483], ["Te", "1b", 0.3011, 0.5, 0.1377]], "relaxed_in": "r²SCAN", "starting_structure": "a calculated one from the Open Quantum Materials Database"}, "ground_state": {"method": "r²SCAN", "program": "our DFT code", "energy_above_hull_meV_per_atom": 76, "magnetic_order": "ferrimagnetic"}, "repeats": [{"of": "the analysis of the shells", "report": ["Our own script projected VASP's r²SCAN states of our DFT code's structure on free atoms' orbitals, made orthogonal by Löwdin's method, so counts and shares are approximate.", "Filled states per atom, of the shells that this analysis covers, with their centre, and in brackets their mean energies around the 10% and the 90% mark: Fe 3d, 7.0 electrons at −1.95 eV (−3.78 to −0.43); Sb 5s, 1.7 electrons at −9.31 eV (−11.39 to −5.04); Sb 5p, 3.3 electrons at −3.11 eV (−6.95 to −0.94); Te 5s, 1.8 electrons at −12.00 eV (−13.21 to −7.56); Te 5p, 4.1 electrons at −3.81 eV (−6.54 to −1.29).", "Energies are from the Fermi level, and states are counted down to −12 eV, or −17 for Sb 5s, Sb 5p, Te 5s and Te 5p. A shell may have gaps between its marks, and a little weight in a distant band can pull either one far out."]}, {"of": "the analysis of the Fermi level", "report": ["Our own script projected VASP's r²SCAN states of our DFT code's structure on free atoms' orbitals, made orthogonal by Löwdin's method, so counts and shares are approximate.", "States at the Fermi level, per eV and per atom of each element: Fe 3d 0.549, Sb 5s 0.009, Sb 5p 0.129, Te 5s 0.008 and Te 5p 0.117. So the states there are 63% Fe 3d, 2% Sb 5s, 22% Sb 5p, 7% Te 5p and 6% in other orbitals.", "All the states, of both spins, per eV and atom: 0.289 at the Fermi level. Below it they average 0.670 over 0.3 eV and 0.861 over 1.5 eV, and above it 0.205 and 0.507.", "Within 1.5 eV of the Fermi level, and averaged over about 0.1 eV, that density is highest (1.34) at the lower end of that range. It is lowest (0.19) at +0.20 eV."]}], "notes_on_the_results": {"notes": ["Within 1.5 eV of the Fermi level the density of states, per eV and atom and averaged over about 0.1 eV, is highest (1.34) at the lower end of that range. Within 1.5 eV of the Fermi level it is lowest (0.19) at +0.20 eV."]}, "run_times": {"this_property": ["Our DFT code, r²SCAN single point with density of states (6 atoms, 420 k-points, 2,280-point k-mesh for the density of states, spin-polarised): 2.1 min on 16 vCPUs (AMD EPYC)."]}}